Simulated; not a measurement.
{"formula": "Lu2Si2O7", "space_group": "P2_1/c", "property": "relaxed structure and formation energy", "method": {"name": "r²SCAN", "program": "dft", "known_error": "On oxides and halides in our tests, it missed measured formation enthalpies by 0.07 eV per atom and volumes by 1% on average. Its competing phases and elements may have used one too. Put on one zero, their energies agreed within 0.13 meV per atom in nine of ten, but about one magnetic run in fifty ended in another state."}, "notes": ["A learned potential took the relaxation's first steps, and DFT finished it. No distortion of lower symmetry was looked for, except any that an order of spins or orbitals brings, so the crystal may be unstable against one.", "The hull is built from a list of measured and predicted phases of these elements, in the same method. Most of those were relaxed by a learned potential and then loosely by DFT, which in a few left the potential's cell as it was.", "A label such as O1 counts that element's sites, in the structure's order.", "The formation energy is relative to hcp Lu (ferromagnetic in r²SCAN, unlike the real metal; the moments lower that metal by about 25 meV per Lu atom), diamond Si and O₂ molecules.", "The gap in r²SCAN is typically 20 to 30% too narrow, by our tests."], "structure": {"cell": {"a": 4.703, "b": 10.629, "c": 5.492, "beta": 96.25}, "sites": [["Lu", "4e", 0.3912, 0.1512, 0.5925], ["Si", "4e", 0.1396, 0.613, 0.3534], ["O", "2a", 0, 0, 0], ["O", "4e", 0.1198, 0.2045, 0.2567], ["O", "4e", 0.2958, 0.5504, 0.1301], ["O", "4e", 0.3779, 0.684, 0.5412]], "relaxed_in": "r²SCAN", "before_relaxation": {"source": "a calculated one from the Open Quantum Materials Database", "space_group": "P2_1/c", "cell": {"a": 4.676, "b": 10.601, "c": 5.464, "beta": 96.19}, "sites": [["Lu", "4e", 0.3893, 0.1509, 0.5911], ["Si", "4e", 0.1415, 0.614, 0.3535], ["O", "2a", 0, 0, 0], ["O", "4e", 0.1203, 0.2062, 0.2574], ["O", "4e", 0.2974, 0.5504, 0.1268], ["O", "4e", 0.3819, 0.6849, 0.544]]}}, "values": {"formation_energy_eV_per_atom": -3.483, "energy_above_hull_meV_per_atom": 0, "cohesive_energy_eV_per_atom": 6.93, "band_gap_eV": 5.49, "gap_is_direct": true, "least_direct_gap_eV": 5.49, "density_g_per_cm3": 6.3, "volume_Å3_per_atom": 12.41, "magnetic_order": "none", "dimensions_of_bonding": 3, "is_polar": false, "nearest_neighbours_Å": {"Si–O": 1.62, "Lu–O": 2.2}, "neighbours": {"Lu": "6 O at 2.20 to 2.28 Å", "Si": "4 O (3 at 1.62 and 1 at 1.64 Å) [SiO₄ tetrahedron]", "O1": "2 Si at 1.62 Å (180° apart)", "O2": "1 Si at 1.62 Å and 2 Lu at 2.20 and 2.25 Å", "O3": "1 Si at 1.64 Å and 2 Lu at 2.20 and 2.28 Å", "O4": "1 Si at 1.62 Å and 2 Lu at 2.21 and 2.23 Å"}, "shortest_distances_of_other_pairs_Å": {"Si–Si": 3.25, "Lu–Si": 3.33, "Lu–Lu": 3.46}, "lowest_mixture_of_other_formulas": [{"formula": "Lu6Si4O17", "space_group": "P2/c", "share_of_atoms": 0.818, "formation_energy_eV_per_atom": -3.563, "structure_is_by_analogy": true}, {"formula": "SiO2", "space_group": "P3_221", "share_of_atoms": 0.182, "formation_energy_eV_per_atom": -3.021, "structure_is_from": "the Materials Project"}], "energy_above_that_mixture_meV_per_atom": -19}, "measured": ["Measured on Lu2Si2O7 (thortveitite type, monoclinic, C2/m): density 6.23 g/cm³.", "Measured on Lu2Si2O7 (C2/m): optical gap 7.15 eV (10 K, exciton peak in synchrotron VUV luminescence excitation).", "Measured on Lu2Si2O7 (C2/m): volume 12.51 Å³/atom (293 K, diffraction)."], "notes_on_the_results": {"notes": ["Through its 6 O, Lu shares edges with 3 Lu, and corners with 6 Si. Through its 4 O, Si shares corners with 6 Lu and 1 Si (Si–O–Si 180°).", "Another structure of this formula, a measured one (COD 8100597) in space group C2/m, lies 2 meV per atom below the crystal, which counts as a tie, and has nearly the same volume.", "The relaxed crystal is itself among the listed phases, one built by analogy with a form of Er₂Si₂O₇.", "No moments survive from a start with parallel spins.", "The band gap is direct, at Γ."]}, "run_times": {"relaxation_and_ground_state": ["The learned potential PET-MAD, first guess at the structure, which DFT may not use (22 atoms): 14 s on 4 vCPUs (Intel Xeon).", "r²SCAN single point (22 atoms, 40 k-points, spin-polarised): 25 s on 4 vCPUs (AMD EPYC).", "r²SCAN single point (22 atoms, 144 k-points): 14 s on 16 vCPUs (AMD EPYC).", "r²SCAN relaxation (22 atoms, 40 k-points, 5 steps): 7 s on 16 vCPUs (AMD EPYC).", "r²SCAN single point with band energies (22 atoms, 40 k-points, bands at 99 k-points): 12 s on 16 vCPUs (AMD EPYC).", "r²SCAN single point with band energies (22 atoms, 40 k-points, bands at 5 k-points): 8 s on 4 vCPUs (AMD EPYC).", "Together these used 12 vCPU-minutes."]}}